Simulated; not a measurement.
{"material": "amorphous Ge₃₆As₂₀Se₂₅Te₁₉", "nominal_atomic_percent": {"As": 20.0, "Ge": 36.0, "Se": 25.0, "Te": 19.0}, "how_its_cells_were_made": "A learned potential (a NEP) cooled 6 melts of about 100 atoms (starting temperature 1200 K) at 0.7 K/ps, under 0.3 GPa, and another, PET-MAD, annealed them. VASP, in r²SCAN+rVV10 without spin, then relaxed each glass's atoms and volume at 0 K. The melts were cooled under a load, which was chosen to bring six trial glasses near their measured densities. So fast a quench leaves more disorder than a real glass has, and the composition may really crystallise or unmix.", "cell": "Number 4 of 6. One cell's values scatter about the glass's.", "atoms_in_the_cell": {"As": 20, "Ge": 36, "Se": 25, "Te": 19}, "structure": {"method": "A learned potential's quench, last relaxed in r²SCAN+rVV10 by our DFT code.", "cubic_cell_side_angstrom": 14.184, "positions_angstrom": {"As": [[11.13, 8.74, 1.6], [8.21, 7.09, 6.72], [0.29, 6.93, 5.28], [1.19, 4.68, 14.01], [2.25, 2.43, 13.8], [8.59, 7.21, 4.24], [0.33, 6.98, 9.5], [0.0, 6.57, 2.9], [0.05, 2.37, 3.15], [3.47, 8.64, 9.61], [3.4, 0.15, 2.29], [4.89, 9.45, 5.05], [1.13, 1.43, 11.81], [13.61, 3.24, 11.73], [8.5, 7.32, 0.05], [5.83, 9.37, 9.17], [13.33, 9.48, 2.46], [6.88, 10.81, 13.76], [0.45, 12.48, 4.59], [6.79, 4.15, 4.27]], "Ge": [[10.97, 13.62, 9.04], [12.36, 1.99, 9.96], [4.33, 1.01, 0.16], [12.5, 0.86, 13.34], [13.18, 7.95, 11.4], [2.94, 6.55, 13.72], [3.59, 2.21, 3.66], [0.73, 4.69, 10.17], [1.17, 4.48, 2.32], [10.43, 14.13, 12.3], [6.77, 5.09, 6.55], [1.65, 10.69, 12.94], [6.12, 11.56, 5.31], [4.45, 6.25, 9.58], [12.48, 6.32, 8.3], [6.47, 8.79, 6.86], [6.47, 6.87, 12.86], [0.58, 9.09, 0.42], [12.46, 8.38, 5.29], [9.22, 1.45, 2.07], [13.09, 11.99, 2.77], [7.59, 10.38, 2.07], [2.29, 8.68, 5.0], [9.32, 2.46, 6.9], [10.91, 13.52, 5.57], [5.39, 0.34, 10.94], [5.12, 11.71, 8.85], [10.89, 6.31, 4.8], [13.58, 10.61, 5.86], [11.7, 2.58, 7.57], [2.6, 2.38, 10.02], [6.73, 1.7, 13.95], [1.25, 1.0, 1.44], [10.77, 7.18, 11.23], [8.84, 9.48, 13.05], [3.05, 8.65, 12.13]], "Se": [[10.29, 12.2, 10.96], [13.33, 14.04, 9.76], [3.93, 13.58, 12.61], [10.86, 12.87, 3.25], [9.21, 8.91, 10.74], [12.49, 1.08, 5.84], [7.54, 3.44, 8.13], [7.94, 10.72, 6.65], [11.51, 8.33, 7.6], [3.08, 4.63, 11.01], [1.62, 1.92, 4.95], [4.33, 1.23, 8.99], [6.47, 2.32, 11.68], [5.08, 5.56, 0.07], [9.98, 5.87, 13.07], [5.47, 9.09, 12.59], [2.5, 7.98, 1.44], [10.08, 1.85, 10.84], [4.72, 12.84, 6.73], [10.81, 5.34, 9.68], [6.85, 12.89, 10.06], [1.22, 3.26, 8.29], [13.61, 7.15, 13.6], [3.52, 4.46, 2.89], [7.74, 3.33, 1.06]], "Te": [[6.72, 12.69, 3.07], [4.26, 5.46, 7.09], [10.85, 10.76, 14.1], [2.89, 11.63, 10.09], [11.53, 2.42, 0.95], [9.36, 3.62, 4.5], [5.79, 1.84, 4.96], [8.43, 13.82, 14.14], [8.55, 0.04, 6.38], [11.74, 5.64, 2.44], [13.83, 10.44, 11.18], [11.44, 11.54, 7.19], [14.0, 13.16, 0.46], [9.83, 9.49, 3.89], [2.15, 10.95, 3.35], [13.02, 4.63, 6.37], [5.75, 8.58, 2.78], [6.88, 5.81, 10.48], [1.43, 9.88, 7.23]]}}, "density": {"method": "The volume that VASP's r²SCAN+rVV10 gave after the learned potential's quench.", "known_error": "It was about 4% under the measured density in 32 chalcogenide glasses and films.", "g_per_cm3": 4.95}, "thermal_conductivity": {"method": "Calculated by the harmonic theory of Allen and Feldman, in r²SCAN+rVV10 without spin, by our plane-wave PAW DFT code. That relaxed the cell's atoms again at its volume, to 0.003 eV/Å, and found its force constants by perturbation theory, at 300 eV and Γ. They were interpolated to 4×4×4 wavevectors, with the long-ranged forces of the Born charges. A mode's diffusivity sums its couplings to the others by the heat flux, and we gave that sum's delta function a Gaussian's standard deviation of 0.39 meV, which is four spacings of the lower half of the modes. The modes have Bose–Einstein statistics, and the structure is frozen at every temperature. Anharmonicity, the long free paths of sound waves, any electrons' heat and a film's interfaces are left out.", "known_error": "It usually reads low, and it failed its check on changes. For about 35 chalcogenide glasses and films at room temperature, it gave a median of about 0.75 of the measured value, and 0.6 to 1.15 for eight in ten. Most bulk selenides read about 0.7, as did Ge₂Sb₂Te₅, the best-measured film, while one laboratory's films and two Te-rich glasses mostly read high. It followed the changes among bulk Ge–Ga–Se glasses, but among like tellurides it did worse than assuming none. Other temperatures are unchecked, and many such glasses soften or crystallise below 600 K.", "at_300_k_w_per_m_k": 0.168, "along_x_y_and_z_at_300_k_w_per_m_k": [0.182, 0.161, 0.162], "by_temperature_w_per_m_k": {"100 K": 0.152, "150 K": 0.161, "200 K": 0.165, "250 K": 0.167, "300 K": 0.168, "400 K": 0.17, "500 K": 0.17, "600 K": 0.17}}, "dielectric_response": {"method": "Perturbation theory in r²SCAN+rVV10 by our DFT code, on one shifted k-point, with the ions' part from the harmonic modes at Γ. One soft mode can dominate that part in a cell.", "known_error": "These weren't checked against measurements, and defect levels in a quenched cell's gap can inflate them. In 99 chalcogenide cells the electronic constant was a median 6% above that of a method in VASP, and the static one 9%. In this cell, the program warned that the k-points may be too few for this response.", "electronic_dielectric_constant": 15.5, "static_dielectric_constant": 27.1, "mean_born_charges_e": {"As": 0.01, "Ge": 1.91, "Se": -1.81, "Te": -1.25}}, "run_times": ["r²SCAN+rVV10 relaxation, perturbation theory with a field and Allen–Feldman sums in our DFT code (100 atoms): 1,058 s on 16 vCPUs (AMD EPYC)."]}